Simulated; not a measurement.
{"formula": "C14H24Ag2F4O4S4", "space_group": "P-1", "property": "refractive index and optical absorption", "method": {"name": "r²SCAN+rVV10 by independent particles, moved to HSE06's gap, without excitons, local fields, phonons or spin–orbit coupling", "program": "dft", "known_error": "In our tests on 54 crystals with direct gaps over 1.2 eV, it missed the refractive index measured below the gap by 3% on average, while Abbe numbers were about a quarter too high, and absorption near the edge was often only half the measured."}, "notes": ["Local fields would lower the index and the absorption most for light polarised perpendicular to its layers. In our tests on four layered semiconductors, that index less the one within the layers was 0.2 to 0.6 too high, so a large birefringence may be half the real one, and a small one many times too small or of the wrong sign.", "Coordinates of k are in the reciprocal axes of the conventional cell.", "The remaining notes are on the crystal's structure and ground state.", "r²SCAN+rVV10 puts Cu's and Ag's filled d levels too high, so such a compound's gap is typically 0.6 to 1.1 eV too narrow, and can close."], "values": {"refractive_index_at_long_wavelengths": 1.7, "electronic_permittivity": 2.91, "refractive_index_at_589_nm": 1.73, "refractive_index_at_589_nm_by_polarisation": {"at 19° from a": 1.7, "at 53° from c": 1.74, "at 33° from b": 1.75}, "birefringence_at_long_wavelengths": 0.055, "birefringence_at_589_nm": 0.057, "abbe_number": 41, "onset_of_direct_absorption_at_1_per_μm_eV": 4.94, "onset_above_band_gap_eV": 0.1, "onset_of_direct_absorption_at_10_per_μm_eV": 6.02, "direct_absorption_at_589_nm_per_μm": 0, "efficiency_of_an_ideal_solar_cell_0.5_μm_thick_by_direct_absorption_percent": 0.0}, "structure": {"cell": {"a": 7.442, "b": 8.129, "c": 9.93, "alpha": 112.13, "beta": 107.23, "gamma": 94.25}, "sites": [["Ag", "2i", 0.0719, 0.1918, 0.0263], ["H", "2i", 0.0418, 0.5222, 0.3462], ["H", "2i", 0.0369, 0.3195, 0.3782], ["H", "2i", 0.1404, 0.6375, 0.1857], ["H", "2i", 0.2103, 0.5216, 0.5174], ["H", "2i", 0.2736, 0.5335, 0.0685], ["H", "2i", 0.3187, 0.7692, 0.8075], ["H", "2i", 0.2863, 0.5892, 0.8662], ["H", "2i", 0.3717, 0.9284, 0.3123], ["H", "2i", 0.4308, 0.6792, 0.424], ["H", "2i", 0.4554, 0.4374, 0.7046], ["H", "2i", 0.5146, 0.7454, 0.9488], ["H", "2i", 0.464, 0.1729, 0.7728], ["C", "2i", 0.1048, 0.0271, 0.5566], ["C", "2i", 0.1215, 0.1232, 0.7292], ["C", "2i", 0.1281, 0.4415, 0.3943], ["C", "2i", 0.2862, 0.6346, 0.1831], ["C", "2i", 0.3583, 0.7286, 0.9034], ["C", "2i", 0.3837, 0.8213, 0.2101], ["C", "2i", 0.4045, 0.5787, 0.3062], ["O", "2i", 0.0977, 0.0163, 0.7896], ["O", "2i", 0.1507, 0.2914, 0.7874], ["S", "2i", 0.2878, 0.8875, 0.0527], ["S", "2i", 0.2933, 0.3646, 0.2941], ["F", "2i", 0.1772, 0.8729, 0.5305], ["F", "2i", 0.2082, 0.1357, 0.5179]], "relaxed_in": "r²SCAN+rVV10", "starting_structure": "a measured one from the Crystallography Open Database"}, "ground_state": {"method": "r²SCAN+rVV10", "program": "dft", "energy_above_hull_meV_per_atom": 183, "magnetic_order": "none"}, "notes_on_the_results": {"notes": ["Every transition is moved up by 1.09 eV, which makes the least direct gap 4.94 eV, as in HSE06. The band gap in HSE06 is 4.84 eV, and without phonons nothing is absorbed between the two.", "The transition across r²SCAN+rVV10's least direct gap, at the zone-boundary point k = (0, 0.5, −0.5), is weak: its Kane energy 2|p|²/m is 0.16 eV, as a mean over polarisations. The first transition at that point whose mean Kane energy is 1 eV or more lies 1.28 eV higher.", "Some polarisation reaches 1 per μm at 4.94 eV, and at 5.58 eV all of them do, a spread of 0.64 eV. The first polarisation lies at 37° from c and the last at 22° from b, 75° apart.", "Up to 12 eV, the mean ε₂, smoothed, has peaks of 1.9 at 6.9 eV, 2.1 at 8.0 eV, 2.7 at 10.1 eV and 3.2 at 11.6 eV.", "The onsets share the error of HSE06's gap. In our tests on crystals other than halides to which it gave 4 to 6 eV, HSE06 missed 14 measured band gaps by 0.4 eV on average, nearly always too narrow, and 28 edges of absorption by as much, either way.", "The remaining notes are on the crystal's structure and ground state.", "Its volume ends 6% smaller than in the measured structure from which it began. The calculation leaves out thermal and zero-point expansion."]}, "run_times": {"this_property": ["HSE06 single point with band energies (52 atoms, 12 k-points, bands at 6 k-points): 65 s on 16 vCPUs (AMD EPYC).", "r²SCAN+rVV10 single point with independent-particle optics, 2 runs (52 atoms, 36 k-points): 31 s (1 k-point for the optics, 79 empty bands) and 6.2 min (126 empty bands) on 16 vCPUs (AMD EPYC).", "Together these used 2.1 vCPU-hours."]}}